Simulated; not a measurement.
{"formula": "CuCoO3", "space_group": "R-3", "property": "orbital make-up of the electronic states", "method": {"name": "r²SCAN+U (U = 3 eV on Cu and 2.3 eV on Co), with Löwdin's projections of the states", "program": "our DFT code", "known_error": "In our tests on eleven compounds of Cr to Ni, VASP's U, which acts on other orbitals than our DFT code's, gave the d states 1 to 9 points more of the valence edge, in one made the lowest empty state another band's, and moved the d states' centre up by up to 0.4 eV and the anion's p down by up to 0.6 in the five where those were compared, while another choice of orbitals often changes a share by 10 to 60% of itself."}, "notes": ["Our DFT code projects the states on free atoms' orbitals, made orthogonal by Löwdin's method, and our own script averages over energy, so counts and shares are approximate.", "A shell's centre is the mean energy of the middle 80% of its filled states, over all its element's atoms, and its marks are the means around their 10% and 90% points. Its count includes its share of the bonds, so a formally empty shell has one too.", "What a shell has below the lowest energy that is counted, as in the 2s bands of N, O and F, is left out, so its count can be short.", "Energies are from the valence-band top, and states are counted down to −12 eV. A shell may have gaps between its marks, so its centre is a mean and needn't be a level. Weight in a distant band can pull a mark far out, and the centre too.", "The U lowers the filled states of the shell that it acts on and raises the empty ones, so these figures depend on its size.", "The shares of the highest filled and the lowest empty state are means over any states that are degenerate with them. Those within 0.3 eV can differ, since a flatter band nearby can outweigh that state.", "The rest of the states lies in shells that aren't named, such as most elements' outer s, or in no orbital, as between the atoms. Most metals' empty p shells aren't projected on, so their neighbours' counts and shares take in part of that weight.", "The remaining notes are on the crystal's structure and ground state.", "In our tests on ten oxides and oxychlorides of divalent Cu, the gap in r²SCAN with a U missed measured ones by 0.4 eV on average, and was from 1.0 too narrow to 0.4 too wide.", "r²SCAN+U can choose the wrong magnetic order, or give one to a crystal that really has none.", "Where Cu is beyond divalent, the gap and the moments can be false: r²SCAN with a U gave both to LaCuO₃, whose films are paramagnetic metals (Wang et al., arXiv:2504.07369, 2025)."], "values": {"filled_shells": {"Cu 3d": {"electrons_per_atom": 9.0, "centre_eV": -4.53, "lower_mark_eV": -6.5, "upper_mark_eV": -2.1}, "Co 3d": {"electrons_per_atom": 7.1, "centre_eV": -2.36, "lower_mark_eV": -5.5, "upper_mark_eV": -0.5}, "O 2p": {"electrons_per_atom": 5.0, "centre_eV": -3.32, "lower_mark_eV": -6.4, "upper_mark_eV": -0.6}}, "shares_within_0.3_eV_of_the_valence_band_top_percent": {"O 2p": 60, "Co 3d": 30, "Cu 3d": 8, "the rest": 2}, "shares_within_0.3_eV_of_the_conduction_band_bottom_percent": {"O 2p": 43, "Cu 3d": 41, "Co 3d": 13, "the rest": 4}, "shares_of_the_highest_filled_state_percent": {"O 2p": 59, "Co 3d": 30, "Cu 3d": 9, "the rest": 2}, "shares_of_the_lowest_empty_state_percent": {"Cu 3d": 43, "O 2p": 38, "Co 3d": 15, "the rest": 4}}, "structure": {"cell": {"a": 4.85, "c": 13.247}, "sites": [["Cu", "6c", 0, 0, 0.1467], ["Co", "6c", 0, 0, 0.344], ["O", "18f", 0.0106, 0.3095, 0.2533]], "relaxed_in": "r²SCAN+U (U = 3 eV on Cu and 2.3 eV on Co)", "starting_structure": "a calculated one from the Open Quantum Materials Database"}, "ground_state": {"method": "r²SCAN+U", "program": "our DFT code", "energy_above_hull_meV_per_atom": 86, "magnetic_order": "antiferromagnetic"}, "run_times": {"this_property": ["Our DFT code, r²SCAN+U single point with density of states (10 atoms, 6×6×6 k-mesh, 14×14×14 k-mesh for the density of states, spin-polarised): 60 s on 16 vCPUs (AMD EPYC)."]}}